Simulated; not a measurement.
{"formula": "RbLuF4", "space_group": "Cmcm", "property": "electric field gradients and quadrupole couplings", "method": {"name": "r²SCAN", "program": "dft", "known_error": "In our tests on 74 crystals, 83 quadrupole couplings of various elements lay typically 10% from the measured ones, and within 25% four times in five, though small ones can be far off."}, "notes": ["The gradients are for atoms at rest. Vzz is the tensor's principal value of largest size. A coupling is the size of eQVzz/h, for the isotope's tabulated quadrupole moment Q (Stone, IAEA, INDC(NDS)-0833, 2021). A site's number counts its element's sites in the structure's order.", "Spin–orbit coupling is left out, which can move the gradients at and beside Lu. In our tests it moved some heavy elements' by next to nothing, and Bi's in Bi₂Se₃ by over half.", "The remaining notes are on the crystal's structure and ground state.", "r²SCAN puts Lu's filled 4f levels above fluorine's 2p band, so a fluoride's gap can be too narrow in r²SCAN. In our tests two Lu fluorides' gaps lay 1.2 to 1.3 eV under those with Y in place of Lu, against 0.2 to 0.3 in HSE06.", "The gap of a halide in r²SCAN is typically 25 to 35% too narrow, by our tests."], "caution": "The crystal's structure or ground state is in some doubt; see the notes after the results.", "values": {"sites": {"Rb": {"Vzz_1e21_V_per_m2": 4.27, "asymmetry": 0.57, "Vzz_axis": "along b (towards a neighbouring F)", "isotope": "87Rb", "quadrupole_coupling_size_MHz": 13.8, "highest_NQR_line_MHz": 7.25}, "Lu": {"Vzz_1e21_V_per_m2": -19.1, "asymmetry": 0.09, "isotope": "175Lu", "quadrupole_coupling_size_MHz": 1608, "highest_NQR_line_MHz": 344}, "F1": {"Vzz_1e21_V_per_m2": 4.16, "asymmetry": 0.27}, "F2": {"Vzz_1e21_V_per_m2": 3.51, "asymmetry": 0.1}, "F3": {"Vzz_1e21_V_per_m2": 1.03, "asymmetry": 0.1}}}, "structure": {"cell": {"a": 4.297, "b": 13.196, "c": 8.297}, "sites": [["Rb", "4c", 0, 0.2688, 0.25], ["Lu", "4a", 0, 0, 0], ["F", "4b", 0, 0.5, 0], ["F", "4c", 0, 0.0429, 0.25], ["F", "8f", 0, 0.1545, 0.5579]], "relaxed_in": "r²SCAN", "starting_structure": "a calculated one, made by putting other elements into a structure from the Materials Project or the Crystallography Open Database and relaxing it with the learned potential PET-OMat"}, "ground_state": {"method": "r²SCAN", "program": "dft", "energy_above_hull_meV_per_atom": 53, "magnetic_order": "none"}, "notes_on_the_results": {"notes": ["The remaining notes are on the crystal's structure and ground state.", "Another structure of this formula, one built by analogy with a form of RbCeF₄, in space group Pnma, lies 18 meV per atom below the crystal."]}, "run_times": {"this_property": ["r²SCAN single point with electric field gradients (12 atoms, 162 k-points): 23 s on 4 vCPUs (Intel Xeon)."]}}